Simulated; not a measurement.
{"formula": "Ag4BiSb", "space_group": "F-43m", "property": "Mössbauer parameters", "of": {"nucleus": "121Sb"}, "method": {"name": "r²SCAN", "program": "dft", "known_error": "In our tests its isomer shifts missed 16 measured ones by 0.5 mm/s on average, and its quadrupole couplings missed 83 measured ones of various elements, three of them Sb's, by 10% in the median."}, "notes": ["The parameters are for atoms at rest. Velocities are for the γ ray of 37.13 keV.", "The isomer shift is against InSb, from the density at the nucleus by a straight line that is fitted to the measured shifts of 16 sites. In our tests that line put InSb itself at +0.47 mm/s, and not at zero. How well it ranks similar crystals hasn't been tested.", "The values leave out spin–orbit coupling."], "structure": {"cell": {"a": 7.99}, "sites": [["Ag", "16e", 0.625, 0.625, 0.625], ["Bi", "4a", 0, 0, 0], ["Sb", "4c", 0.25, 0.25, 0.25]], "relaxed_in": "r²SCAN", "starting_structure": "a calculated one from the Alexandria database"}, "values": {"sites": {"Sb": {"isomer_shift_mm_per_s": -4.53, "quadrupole_coupling_mm_per_s": 0}}}, "ground_state": {"method": "r²SCAN", "program": "dft", "energy_above_hull_meV_per_atom": 154, "magnetic_order": "none"}, "notes_on_the_results": {"notes": ["By Löwdin's projections, Sb's valence shell holds 1.94 s and 3.43 p electrons. These counts move charge from anions to cations, so they compare only between sites with like neighbours, and to about 0.03 electron. In a few test crystals an s electron was worth about −19 mm/s of shift, and a p electron +1."]}, "run_times": {"this_property": ["r²SCAN single point with electric field gradients, 2 runs (6 atoms): 17 s (11×11×11 k-mesh) and 36 s (15×15×15 k-mesh) on 4 vCPUs (Intel Xeon).", "r²SCAN single point (6 atoms, 9×9×9 k-mesh): 31 s on 4 vCPUs (Intel Xeon).", "Together these used 5.6 vCPU-minutes."]}}